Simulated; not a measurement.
{"formula": "Re", "space_group": "P6_3/mmc", "property": "sound speeds, the Debye temperature, and rough estimates of the thermal conductivity", "method": {"name": "Christoffel's equation for sound, starting from the crystal as relaxed in rev-vdW-DF2", "program": "VASP 6.6.1", "run_in": "rev-vdW-DF2", "by_quantity": ["Debye temperature, longitudinal speed of sound, transverse speed of sound: rev-vdW-DF2, from the elastic constants"], "in_general": "The elastic constants, from strained cells in the ground state's own method, give the speeds and the Debye temperature. Cahill's model gives the conductivity of a glass, and Slack's formula a rough one for the crystal, with no scattering calculated and the anharmonicity guessed from Poisson's ratio. In our test on 51 measured crystals, with r²SCAN's elastic constants, Slack's was typically off by a factor of 2.6, either way. The ground state's own program gives the stresses. Our own scripts fit the elastic constants to them, and apply the published formulas."}, "values": {"longitudinal_sound_speed_of_a_polycrystal_in_km/s": 5.43, "shear_sound_speed_of_a_polycrystal_in_km/s": 2.92, "Debye_mean_of_the_sound_speeds_in_km/s": 3.26, "highest_sound_speed_in_any_direction_in_km/s": 5.73, "lowest_sound_speed_in_any_direction_in_km/s": 2.77, "acoustic_impedance_of_a_polycrystal_in_MRayl": 113.5, "Debye_temperature_from_the_elastic_constants_in_K": 395, "least_lattice_thermal_conductivity_at_300_K_by_Cahill's_model_in_W/(m_K)": 0.93, "lattice_thermal_conductivity_at_300_K_by_Slack's_formula_in_W/(m_K)": null}, "structure": {"cell": {"a": 2.766, "c": 4.462}, "sites": [["Re", "2c", "1/3", "2/3", 0.25]], "relaxed_in": "rev-vdW-DF2", "starting_structure": "a measured one from the Crystallography Open Database"}, "notes_on_the_results": {"notes": ["Sound, from the elastic constants by VASP's rev-vdW-DF2: in a polycrystal 5.43 km/s lengthwise and 2.92 in shear, from a bulk modulus of 377 GPa, a shear modulus of 179 GPa and a density of 20.92 g/cm³. Its acoustic impedance is 113.5 MRayl.", "The three waves' speeds in km/s are 5.48, 2.91 and 2.77 along a; 5.73, 2.77 and 2.77 along c. Over all directions they range from 2.77 to 5.73.", "Debye temperature: 395 K, from a mean speed of 3.26 km/s, which is over the single crystal's directions and weights the slowest waves most.", "Cahill's model gives 0.93 W/(m K) at 300 K for the conductivity that its lattice would have as a glass, which is roughly the least that it could have.", "In rev-vdW-DF2 it is a metal, whose electrons carry and scatter heat, so Slack's estimate is left out."]}, "run_times": {"this_calculation": ["The learned potential PET-OMat, finite-difference Hessian to precondition DFT's relaxation, 4 runs (2 atoms): 1 to 9 s each on 4 vCPUs (AMD EPYC), summing to 20 s.", "VASP, rev-vdW-DF2 relaxation in a fixed cell for the elastic constants, 4 runs (2 atoms, 15,138 k-points): from 46 s (1 step) to 32 min (8 steps) on 16 vCPUs, summing to 56 min.", "Together these used 15 vCPU-hours."]}}